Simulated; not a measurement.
{"formula": "RbAgUS3", "space_group": "Cmcm", "property": "surface energy and band edges", "of": {"face": "(0 0 1)", "terminations": ["RbAgS, with S at 2.20 Å beneath it as cut", "S, with U at 0.41 Å beneath it as cut"]}, "method": {"name": "r²SCAN+rVV10 on a slab", "program": "dft", "known_error": "Magnets with a gap are untested, and on ten faces of other crystals ionisation energies were on average 0.8 eV too low in r²SCAN and 0.4 eV off in HSE06, and up to 1.7 and 1.1 too low."}, "notes": ["The slab was started in the crystal's magnetic order, and no other was tried at the face.", "Its f electrons can settle in other orbitals than the crystal's, which isn't checked directly. In our tests that moved a metal's surface energy by about 0.1 J/m², and made an oxide's far too high.", "The moments are sizes, for each element's outermost atoms, however deep those lie. Each is within a sphere whose radius is about 0.4 of its atom's shortest bond, so a change in that bond at the face changes the value by that alone.", "The cut breaks 10.2 Rb–S (3.48 to 3.58 Å), 3.4 Ag–S (2.47 Å) and 3.4 U–S (2.76 Å) bonds per nm², besides 6.8 Ag–U (3.40 Å) contacts, for the two new faces together.", "The slab's two sides differ, so its energy and stress are their means, and any pair of numbers is in the order of the terminations.", "The slab's atoms weren't shaken in DFT, so any distortion that orders the orbitals at the face may have been missed. In our tests with a U on six faces whose ions have a choice of orbitals, shaking lowered two surface energies, by 12 and 23%.", "The slab is bare and stoichiometric. A learned potential (PET-OMat) chose its cut and starting positions, from which r²SCAN+rVV10 relaxed it, with its middle held. A reconstruction may have been missed.", "The remaining notes are on the crystal's structure and ground state.", "A partly filled 5f shell has several states in r²SCAN, and a calculation can end in one that is up to 0.1 eV per atom above the lowest, with another gap and another ranking of the magnetic orders.", "The ground state's moments on uranium are the spins alone, without the orbital moments that spin–orbit coupling brings. The real moments on uranium, and their order, may be quite different, or they may vanish.", "r²SCAN puts the filled 5f levels of uranium too high and the empty ones too low, so the real gap may be much wider than r²SCAN's.", "r²SCAN+rVV10 can choose the wrong magnetic order, or give one to a crystal that really has none."], "caution": "Some of these results are doubtful; see the notes after them.", "values": {"mean_surface_energy_J_per_m2": 0.65, "ionisation_energy_eV": [3.7, 5.08], "electron_affinity_eV": [3.29, 4.67], "mean_tensile_surface_stress_averaged_over_directions_N_per_m": -0.1, "outer_atoms_move_out_from_slab_middle_A": [{"S": -0.01, "Rb": -0.36, "Ag": -0.09}, {"S": 0.16}], "moment_within_spheres_of_topmost_atoms_μB": [{"U": 1.94}, {"U": 1.9}], "their_moment_within_spheres_in_the_crystal_μB": [{"U": 1.94}, {"U": 1.92}]}, "structure": {"cell": {"a": 4.108, "b": 14.315, "c": 10.503}, "sites": [["Rb", "4c", 0, 0.2587, 0.25], ["Ag", "4c", 0, 0.5461, 0.25], ["U", "4a", 0, 0, 0], ["S", "4c", 0, 0.9408, 0.25], ["S", "8f", 0, 0.376, 0.5401]], "relaxed_in": "r²SCAN+rVV10", "starting_structure": "a measured one from the Crystallography Open Database", "slab": {"atoms": 36, "thickness_A": 31.5, "surface_cell": {"a": 4.11, "b": 7.45, "gamma": 74.0}}}, "ground_state": {"method": "r²SCAN+rVV10", "program": "dft", "energy_above_hull_meV_per_atom": 0, "magnetic_order": "antiferromagnetic"}, "notes_on_the_results": {"notes": ["A calculation of the band edges in HSE06 failed.", "Spin–orbit coupling is left out, which can narrow the gap, and move a band edge by up to about 1 eV if that has U character.", "Another cut of this face, which the learned potential puts about as low or lower, wasn't calculated to the end or failed a check.", "The remaining notes are on the crystal's structure and ground state.", "In its magnetic order, a distortion shifts atoms by up to 0.01 Å, which is averaged out in the structure that is given."]}, "run_times": {"this_property": ["The learned potential PET-OMat, first guess at the structure, which DFT may not use (12 atoms): 9 s on 4 vCPUs (AMD EPYC).", "The learned potential PET-OMat, screening and relaxations of candidate slabs, 4 runs (at most 96 atoms): from 49 s (1 face) to 6.0 min (16 faces) on 16 vCPUs (AMD EPYC), summing to 10 min.", "r²SCAN+rVV10 relaxation in a fixed cell, 13 runs (spin-polarised, cell with vacuum): from 45 s (24 atoms, 18 k-points, 5 steps) to 8.0 min (36 atoms, 45 k-points, 4 steps) on 16 vCPUs (AMD EPYC), summing to 48 min.", "r²SCAN+rVV10 single point, 21 runs (spin-polarised): from 31 s (12 atoms, 112 k-points) to 15 min (36 atoms, 112 k-points, cell with vacuum) on 16 vCPUs (AMD EPYC), summing to 1.9 h.", "r²SCAN+rVV10 single point with band energies, 4 runs (spin-polarised): from 14 s (12 atoms, 81 k-points, bands at 1 k-point) to 14 min (36 atoms, 112 k-points, bands at 35 k-points, cell with vacuum) on 16 vCPUs (AMD EPYC), summing to 24 min.", "r²SCAN+rVV10 single point with band energies (12 atoms, 24 k-points, bands at 1 k-point, spin-polarised): 24 s on 4 vCPUs (AMD EPYC).", "HSE06 single point with band energies, 2 runs (12 atoms, 24 k-points, bands at 5 k-points, spin-polarised): 12 to 13 min each on 16 vCPUs (AMD EPYC).", "PBEsol+U single point, 2 runs (12 atoms, 10 k-points, spin-polarised): 16 to 90 s each on 4 vCPUs (AMD EPYC).", "PBEsol+U search for the lowest filling of the orbitals (12 atoms, 10 k-points, spin-polarised, light settings): 4.6 min on 4 vCPUs (AMD EPYC).", "Together these used 59 vCPU-hours.", "These runs were for 7 cuts of its faces together."]}}